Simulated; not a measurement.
{"formula": "Ba2SrAl2P4", "space_group": "C2/m", "property": "barrier to an ion's migration", "of": {"ion": "Ba", "charge": 2, "mechanism": "interstitial", "path": "the easiest"}, "method": {"name": "r²SCAN+rVV10 in a supercell, on paths from nudged elastic bands in the learned potential PET-MAD", "program": "The DFT code, with UPET 0.3.1 and ASE 3.30 for the paths", "known_error": "For insulators' own interstitials we have compared only four barriers with measurements, and plain r²SCAN was 0.2 to 0.4 eV too low for F in three fluorites, and 0.06 for Ag in AgBr; the highest of those barriers is about 1.0 eV."}, "notes": ["The barrier is the least energy, above the lowest form of one isolated interstitial, at which the hops that were found join into an endless path. The energy to make the interstitial, its binding to other defects, and zero-point motion are left out.", "The supercell has 54 atoms and repeats every 10.8 Å, with the crystal's lattice held. The interstitial is made by adding Ba²⁺, against a uniform background charge, so no polaron goes with it.", "The potential's own figures and the hops' lengths come from structures that the learned potential PET-MAD relaxed and DFT didn't. The potential was trained on r²SCAN, and has no notion of charge.", "Within one search, any second potential only recalculates the energies, with no atom moved, and its figures aren't given here.", "The search follows a limited number of forms and hops, and can miss a lower path.", "Fixed settings of the search for hops, unless a run says otherwise: BFGS relaxes the defect's forms to 0.015 eV/Å or for 150 steps, whichever comes first. Each hop is first relaxed halfway along, in up to 5 of the roomiest ways past the atoms in between. Only hops that may bear on a barrier, and a few more, get a band, by one of those ways. Another way gets one only if its middle lies below that band's top, so a lower way can be missed. A band starts with 5 to 9 images between its ends, and has springs of 1 eV/Å² and the improved tangent. FIRE moves it to 0.3 eV/Å or for 25 steps, and then, with its top image climbing and looser limits for the others, to 0.04 eV/Å or for 80 steps. A band that passes a resting place is split there. A top image that hasn't settled is then moved on its own, by BFGS. A hop is given up if its ends relax to other places, if over 0.12 eV/Å is left on its top image, or if an atom jumps over 2.2 Å between images. In a larger cell BFGS relaxes each form and saddle to 0.01 eV/Å or for 110 steps, with a saddle kept from moving along its unstable mode, or along its band if none is found. It counts as lost there if its fastest atom's distance to one of its 4 nearest neighbours changes by over 0.3 Å. Any band still running 120 minutes into the search is stopped, and so is any relaxation at 180 minutes.", "Fixed settings of the denser bands in PET-MAD: up to 12 hops that still have no saddle, and may decide the easiest path or the barrier that was asked for, get such bands from two starts, and keep the lower. Those have 7 to 35 images between their ends, whatever number the run has set, and springs of 5 eV/Å². FIRE moves them whole for up to 250 steps, and only then do their top images climb, by BFGS. They are given up 220 minutes into the search, and in this potential the search's other two limits on time are 180 minutes longer than usual.", "Fixed settings of DFT's correction of a hop: it takes up to 10 quasi-Newton steps, which start from the potential's force constants and move no atom over 0.2 Å. They end once the next is predicted to change the energy by under 0.02 eV, or 0.06 after the last that is allowed, and that change is added. A saddle whose first forces reach 0.15 eV/Å (rms) is also tested by a step off it, if any step is left."], "caution": "Some of these results are doubtful; see the notes after them.", "values": {"barrier_eV": 1.1, "path_crosses_the_crystal": "along b", "hops_calculated_in_DFT": [{"between": "two like interstitial sites", "atoms_move_by_Å": [2.65, 2.65], "saddle_above_the_lowest_form_eV": 1.1}], "neighbours_of_the_ion_that_moves_farthest": {"at_the_limiting_saddle": "3 P at 2.89 to 3.11 Å, 2 more P at 3.45 Å and 2 Al at 3.79 to 4.01 Å", "nearest_other_atom_there": "Ba at 3.14 Å", "nearest_P_there_had_they_not_moved": "2.81 to 3.05 Å", "nearest_P_when_it_is_on_its_lattice_site": "7 at 3.21 to 3.64 Å"}, "by_the_learned_potential_alone": {"barrier_without_size_correction_eV": null, "energies_along_the_limiting_hop_without_size_correction_eV": [0.0, 0.22, 0.62, 0.9, 0.96, 0.87, 0.6, 0.2, 0.0], "limiting_hop_bows_by_Å": 0.0}}, "structure": {"cell": {"a": 15.961, "b": 4.06, "c": 7.732, "beta": 111.05}, "sites": [["Ba", "4i", 0.1235, 0, 0.5438], ["Sr", "2a", 0, 0, 0], ["Al", "4i", 0.3275, 0, 0.0269], ["P", "4i", 0.2125, 0, 0.1707], ["P", "4i", 0.4684, 0, 0.2558]], "relaxed_in": "r²SCAN+rVV10", "starting_structure": "a calculated one from the Alexandria database"}, "ground_state": {"method": "r²SCAN+rVV10", "program": "dft", "energy_above_hull_meV_per_atom": 30, "magnetic_order": "none"}, "notes_on_the_results": {"notes": ["As the potential relaxes it in this supercell, without DFT, the interstitial is at (0.33, 0.00, 0.62), with 4 P at 2.95 to 3.27 Å, 1 Al at 3.34 Å and 3 Ba at 3.16 to 3.38 Å.", "The barrier isn't corrected for the strain between the defect and its periodic copies, which is often worth 0.1 eV. The potential's correction, from a cell of 324 atoms (21.6 Å), wasn't applied, since its energies shift there against each other by up to 0.31 eV, which is more than strain would explain, so the cell's size may matter more than usual. With the larger cell's energies, the potential's own barrier would go from 0.96 to 0.65 eV. No elastic band was run there, and its forms and saddles were only relaxed again, so one of them may have turned into another. By a sum over point charges, the charge's interaction with its copies makes the barrier too high by about 0.5 eV divided by the static permittivity, which wasn't calculated.", "On the potential's interstitial and saddle, r²SCAN+rVV10 found forces of 0.08 eV/Å (rms). Relaxing them in r²SCAN+rVV10 moved atoms by up to 0.11 Å. That took 1 step for the interstitial and 1 step for the saddle.", "Of 5 candidate hops, the potential has a finished band for 4. The search dropped 1 of the 5 beforehand, for lying over about 5 eV halfway or for sliding to another resting place. With no correction for the cell's size, it has the limiting hop's top at 0.96 eV. The lowest hops that this calculation left to the potential are one of 3.20 Å, with its top at 1.44 eV; one in which 2 atoms move, but not in step, by 5.10 and 2.65 Å, at 1.44 eV; one in which 2 atoms move together, by 5.36 and 2.65 Å, at 2.74 eV.", "No barrier is given for all three directions, since the search in the learned potential found no path in all three directions among the hops of up to 6.3 Å that it screened. It dropped 1 of those, for lying over about 5 eV halfway or for sliding to another resting place. Longer hops, and paths by way of any but the lowest few resting places, weren't tried.", "The potential's own barrier has no value, since the top of a hop that may decide the barrier changes from 0.96 to 0.65 eV between supercells of 54 and 324 atoms. Taken as they stand, its energies give 0.96 eV in this supercell.", "The remaining notes are on the crystal's structure and ground state.", "At its size, the gap in r²SCAN+rVV10 is typically 20 to 40% too narrow, by our tests, and can be under half the real one."]}, "run_times": {"this_property": ["The learned potential PET-MAD, relaxations and nudged elastic bands for an interstitial's hops, then single points of the smaller cell in PET-OMat (55 atoms, at least 4 paths, minima and saddles relaxed again with 325 atoms): 7.9 min on 16 vCPUs (AMD EPYC).", "The learned potential PET-MAD, finite-difference Hessian to precondition DFT's steps, 2 runs (55 atoms): 57 to 59 s each on 4 vCPUs (AMD EPYC).", "r²SCAN+rVV10 single point, 4 runs (55 atoms, 4 k-points, charged cell): 9 to 14 s each on 16 vCPUs (Intel Xeon), summing to 45 s.", "Together these used 2.4 vCPU-hours."]}}